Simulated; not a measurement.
{"formula": "BaAl2Se4", "space_group": "P4/nbm", "property": "Bader charges", "method": {"name": "r²SCAN+rVV10, with Bader's analysis of the density", "program": "our DFT code", "known_error": "In our tests on over 100 crystals, our DFT code's and VASP's mean charges of an element differed by 0.01 e in the median, and by about 0.3 e at most, in perchlorates, where our DFT code's match a calculation with all the electrons."}, "notes": ["A Bader charge is not an oxidation state: in a salt it's usually smaller, and in an alloy it also counts how the atoms share the space.", "Our own script averages the atoms' charges, and gives any maximum of the density on a bond between two like atoms of a non-metal or metalloid to those atoms.", "The remaining notes are on the crystal's structure and ground state.", "The gap in r²SCAN+rVV10 is typically 20 to 30% too narrow, by our tests."], "values": {"mean_charges_e": {"Ba": 1.51, "Al": 2.23, "Se": -1.5}, "mean_basin_volumes_Å3": {"Ba": 27.9, "Al": 6.0, "Se": 38.9}}, "structure": {"origin_choice": 2, "cell": {"a": 8.033, "c": 6.176}, "sites": [["Ba", "2a", 0.25, 0.25, 0], ["Al", "2c", 0.75, 0.25, 0], ["Al", "2d", 0.75, 0.25, 0.5], ["Se", "8m", 0.0884, 0.9116, 0.2503]], "relaxed_in": "r²SCAN+rVV10", "starting_structure": "a calculated one from the Open Quantum Materials Database"}, "ground_state": {"method": "r²SCAN+rVV10", "program": "our DFT code", "energy_above_hull_meV_per_atom": 0, "magnetic_order": "none"}, "run_times": {"this_property": ["Our DFT code, r²SCAN+rVV10 single point with Bader charges (14 atoms, 96 k-points): 33 s on 4 vCPUs (AMD EPYC)."]}}